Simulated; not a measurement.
{"formula": "La2Pd3PtAs4", "space_group": "P-4m2", "property": "relaxed structure and formation energy", "method": {"name": "r²SCAN", "program": "dft", "known_error": "On compounds other than oxides and halides in our tests, it missed measured formation enthalpies by 0.06 eV per atom and volumes by 1.6% on average. Its competing phases and elements may have used any of our builds. Put on one zero, their energies agreed within 0.13 meV per atom in nine of ten, but about one magnetic run in fifty ended in another state."}, "notes": ["A learned potential took the relaxation's first steps, and DFT finished it. No distortion of lower symmetry was looked for, except any that an order of spins or orbitals brings, so the crystal may be unstable against one.", "The values with spin–orbit coupling rest on a further run, with no atom moved. All the others leave it out.", "The hull is built from a list of measured and predicted phases of these elements, in the same method. Most of those were relaxed by a learned potential and then loosely by DFT, which in a few left the potential's cell as it was.", "In our tests the cohesive energies of 22 transition metals missed by 0.4 eV per atom on average, and a compound carries its elements' errors in proportion.", "The states at the Fermi level are averaged over about 0.1 eV.", "A label such as Pd1 counts that element's sites, in the structure's order.", "Our list of phases has no other structure of this formula, so none was compared."], "values": {"formation_energy_eV_per_atom": -1.004, "energy_above_hull_meV_per_atom": 51, "cohesive_energy_eV_per_atom": 4.74, "band_gap_eV": 0.0, "states_at_fermi_level_per_eV_per_atom": 0.32, "unenhanced_sommerfeld_coefficient_mJ_per_K2_per_mol_of_atoms": 0.76, "density_g_per_cm3": 9.19, "volume_Å3_per_atom": 19.72, "magnetic_order": "none", "formation_energy_with_spin_orbit_eV_per_atom": -0.996, "band_gap_with_spin_orbit_eV": 0.0, "states_at_fermi_level_with_spin_orbit_per_eV_per_atom": 0.33, "dimensions_of_bonding": 3, "is_polar": false, "nearest_neighbours_Å": {"Pd–As": 2.48, "Pt–As": 2.58, "La–Pd": 3.32}, "neighbours": {"La": "7 Pd (2 at 3.32, 4 at 3.43 and 1 at 3.59 Å), 2 Pt at 3.32 Å and 8 As (4 at 3.32 and 4 at 3.38 Å) [1 more As at 3.72 Å]", "Pd1": "4 As at 2.58 Å, 4 Pt at 3.17 Å and 4 La at 3.32 Å [PdAs₄ tetrahedron, angles 104 to 121°]", "Pd2": "5 As (1 at 2.48 and 4 at 2.52 Å) and 5 La (4 at 3.43 and 1 at 3.59 Å) [distorted PdAs₅ square pyramid]", "Pt": "4 As at 2.58 Å, 4 Pd at 3.17 Å and 4 La at 3.32 Å [PtAs₄ tetrahedron, angles 104 to 121°]", "As1 and As2": "4 Pd at 2.52 Å and 4 La at 3.32 Å", "As3": "3 Pd (1 at 2.48 and 2 at 2.58 Å), 2 Pt at 2.58 Å and 4 La at 3.38 Å"}, "shortest_distances_of_other_pairs_Å": {"Pd–Pd": 3.91}, "lowest_mixture_of_other_formulas": [{"formula": "LaPd3As2", "space_group": "C2/m", "share_of_atoms": 0.4, "formation_energy_eV_per_atom": -0.926, "structure_is_by_analogy": true}, {"formula": "LaPdAs", "space_group": "P6_3/mmc", "share_of_atoms": 0.3, "formation_energy_eV_per_atom": -1.398, "structure_is_from": "the Materials Project"}, {"formula": "PtAs2", "space_group": "Pa-3", "share_of_atoms": 0.2, "formation_energy_eV_per_atom": -0.592, "structure_is_from": "the Materials Project"}, {"formula": "LaPtAs", "space_group": "P6_3/mmc", "share_of_atoms": 0.1, "formation_energy_eV_per_atom": -1.473, "structure_is_by_analogy": true}], "energy_above_that_mixture_meV_per_atom": 51}, "structure": {"cell": {"a": 4.487, "c": 9.795}, "sites": [["La", "2g", 0, 0.5, 0.25], ["Pd", "1a", 0, 0, 0], ["Pd", "2g", 0, 0.5, 0.6168], ["Pt", "1b", 0.5, 0.5, 0], ["As", "1c", 0.5, 0.5, 0.5], ["As", "1d", 0, 0, 0.5], ["As", "2g", 0, 0.5, 0.8702]], "relaxed_in": "r²SCAN", "before_relaxation": {"source": "a calculated one from the Alexandria database", "space_group": "P-4m2", "cell": {"a": 4.494, "c": 9.918}, "sites": [["La", "2g", 0, 0.5, 0.2498], ["Pd", "1a", 0, 0, 0], ["Pd", "2g", 0, 0.5, 0.6189], ["Pt", "1b", 0.5, 0.5, 0], ["As", "1c", 0.5, 0.5, 0.5], ["As", "1d", 0, 0, 0.5], ["As", "2g", 0, 0.5, 0.8698]]}}, "notes_on_the_results": {"notes": ["Through its 8 As, La shares faces with 4 La and 5 Pd, edges with 4 La, 2 Pd and 2 Pt, and corners with 4 La, 8 Pd and 4 Pt. Through its 4 As, Pd1 shares edges with 4 La and 4 Pt, and corners with 8 La and 8 Pd (Pd–As–Pd 120 to 121°). Through its 5 As, Pd2 shares faces with 5 La, edges with 4 Pd, and corners with 4 La, 6 Pd (Pd–As–Pd 120 to 126°) and 2 Pt. Through its 4 As, Pt shares edges with 4 La and 4 Pd, and corners with 8 La, 4 Pd and 4 Pt (Pt–As–Pt 121°).", "The formation energy is relative to double hcp La, fcc Pd (ferromagnetic in r²SCAN, unlike the real metal; the moments lower that metal by about 10 meV per Pd atom), fcc Pt and black As (not its usual form).", "No lower state came from starting with parallel spins."]}, "run_times": {"relaxation_and_ground_state": ["The learned potential PET-MAD, first guess at the structure, which DFT may not use (10 atoms): 13 s on 4 vCPUs (AMD EPYC).", "r²SCAN single point, 5 runs (10 atoms): from 14 s (192 k-points, light settings) to 32 s (432 k-points) on 4 vCPUs (AMD EPYC), summing to 1.9 min.", "r²SCAN relaxation (10 atoms, 196 k-points, 4 steps): 32 s on 4 vCPUs (AMD EPYC).", "r²SCAN relaxation (10 atoms, 432 k-points, 4 steps): 16 s on 16 vCPUs (AMD EPYC).", "r²SCAN single point with band energies (10 atoms, 216 k-points, bands at 115 k-points): 16 s on 16 vCPUs (AMD EPYC).", "r²SCAN single point with density of states (10 atoms, 147 k-points, 1,176-point k-mesh for the density of states): 13 s on 16 vCPUs (AMD EPYC).", "r²SCAN+SOC single point with density of states (10 atoms, 147 k-points, 1,176-point k-mesh for the density of states): 43 s on 16 vCPUs (AMD EPYC).", "Together these used 34 vCPU-minutes."]}}